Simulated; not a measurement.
{"formula": "Bi2MnTe4", "space_group": "R-3m", "property": "the elastic constants, and the bulk, shear and Young's moduli, in a hybrid", "method": {"name": "small strains in a hybrid, starting from the crystal as relaxed in r²SCANh", "program": "dft", "run_in": "r²SCANh", "as_run": ["The DFT code strained the relaxed crystal in r²SCANh. Its stresses aren't corrected for its coarse k-mesh, since we make no such correction for a magnetic insulator."], "by_quantity": ["bulk modulus: r²SCANh, Hill's mean"], "in_general": "The crystal is strained slightly along each independent direction, in the hybrid that relaxed it and its own magnetic order. Each cell's atoms are relaxed on a coarse k-mesh, and r²SCAN's change of stress on a fine one corrects for that, except in a magnetic or correlated insulator, or where a strain nearly closes r²SCAN's gap. The moduli are Hill's means at 0 K. The DFT code relaxes the crystal and each strained cell's atoms, and gives the stresses. Our own scripts combine them and fit the constants."}, "notes": ["The DFT code strained the relaxed crystal in r²SCANh. Its stresses aren't corrected for its coarse k-mesh, since we make no such correction for a magnetic insulator."], "caution": "Some of these results are doubtful; see the notes after them.", "values": {"bulk_modulus_in_GPa": 23, "shear_modulus_in_GPa": 14, "Young's_modulus_in_GPa": 36}, "structure": {"cell": {"a": 4.336, "c": 42.679}, "sites": [["Bi", "6c", 0, 0, 0.4201], ["Mn", "3a", 0, 0, 0], ["Te", "6c", 0, 0, 0.1269], ["Te", "6c", 0, 0, 0.2966]], "relaxed_in": "r²SCANh", "starting_structure": "a measured one from the Crystallography Open Database"}, "notes_on_the_results": {"notes": ["Elastic constants in GPa (atoms relaxed under strains of about 1%, x along a and y in the plane of a and b): C₁₁ = 66.2, C₁₂ = 21.2, C₁₃ = 10.9, C₃₃ = 22.2, C₄₄ = 10.1, C₁₄ = 2.8.", "A polycrystal, by Hill's mean: bulk modulus 23.0 GPa, shear modulus 14.4 GPa, Young's modulus 35.7 GPa, Poisson's ratio 0.24. The crystal is so anisotropic that the mean is only a rough guide, since Reuss's and Voigt's bounds put the bulk modulus between 19.3 and 26.7 GPa."]}, "run_times": {"this_calculation": ["r²SCANh relaxation in a fixed cell for the elastic constants, 5 runs (14 atoms, 25 k-points, spin-polarised): from 8.1 min (3 steps) to 43 min (6 steps) on 16 vCPUs, summing to 2.3 h."]}}